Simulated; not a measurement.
{"formula": "Ag2VSe4", "space_group": "P-42m", "property": "phonon spectrum", "method": {"name": "harmonic phonons by finite displacements in r²SCAN+rVV10", "program": "Our DFT code for the forces and phonopy 4.13 for the interpolation, with our own scripts for the force constants and sums", "known_error": "In our tests of r²SCAN, 11 of 136 crystals with a measured structure had an imaginary mode, and in 7 crystals whose lowest mode was at 20i to 73i cm⁻¹, VASP's lay within 9 cm⁻¹ of it."}, "notes": ["The electrons are smeared by 0.15 eV, which weakens any anomaly that comes from the Fermi surface.", "The zone's boundary is listed only where a wave doubles the cell.", "The k-points can move a metal's low modes far: in our tests a denser mesh raised one by half in one metal, and made a large imaginary one real in another.", "A negative frequency is an imaginary one.", "Wavevectors q are in the reciprocal axes of the conventional cell."], "caution": "Some of these results are doubtful; see the notes after them.", "values": {"has_imaginary_modes": null, "highest_frequency_cm-1": 371, "optical_frequencies_at_gamma_cm-1": [36, 38, 38, 94, 123, 123, 130, 136, 136, 141, 163, 169, 190, 190, 235, 348, 348, 364], "frequencies_at_zone_boundary_cm-1": {"X": [5, 12, 18, 28, 34, 80, 90, 92, 124, 135, 136, 139, 148, 155, 169, 180, 192, 237, 344, 352, 367], "M": [10, 10, 12, 26, 80, 80, 87, 89, 91, 134, 143, 151, 151, 156, 172, 172, 191, 238, 344, 344, 371], "R": [14, 19, 25, 28, 43, 84, 84, 98, 124, 137, 137, 139, 151, 154, 170, 180, 193, 234, 344, 354, 362], "Z": [18, 18, 28, 32, 32, 46, 100, 122, 124, 124, 136, 136, 143, 160, 165, 190, 190, 233, 351, 351, 364], "A": [21, 23, 23, 43, 82, 82, 84, 86, 96, 138, 146, 154, 154, 158, 175, 175, 192, 236, 343, 343, 361]}, "dispersion_cm-1": {"(ζ, 0, 0)": {"ζ = 0": [0, 0, 0, 36, 38, 38, 94, 123, 123, 130, 136, 136, 141, 163, 169, 190, 190, 235, 348, 348, 364], "ζ = 1/24*": [-1, 3, 7, 36, 38, 38, 94, 123, 123, 131, 136, 136, 141, 163, 169, 190, 190, 235, 348, 348, 364], "ζ = 1/8*": [3, 6, 21, 35, 37, 38, 94, 119, 123, 133, 135, 136, 142, 162, 168, 189, 190, 235, 347, 348, 365], "ζ = 1/4*": [8, 12, 25, 33, 36, 48, 93, 111, 123, 135, 135, 138, 144, 159, 167, 187, 191, 236, 346, 350, 365], "ζ = 3/8*": [11, 15, 16, 30, 34, 67, 92, 100, 123, 135, 135, 139, 147, 156, 168, 183, 192, 236, 344, 351, 366], "ζ = 1/2": [5, 12, 18, 28, 34, 80, 90, 92, 124, 135, 136, 139, 148, 155, 169, 180, 192, 237, 344, 352, 367]}, "(ζ, ζ, 0)": {"ζ = 0": [0, 0, 0, 36, 38, 38, 94, 123, 123, 130, 136, 136, 141, 163, 169, 190, 190, 235, 348, 348, 364], "ζ = 1/8*": [8, 19, 24, 34, 36, 37, 94, 118, 121, 134, 136, 137, 143, 161, 168, 188, 191, 236, 347, 348, 365], "ζ = 1/4*": [14, 20, 29, 30, 45, 50, 92, 109, 114, 134, 139, 143, 147, 156, 168, 183, 192, 236, 346, 347, 367], "ζ = 3/8*": [6, 13, 22, 26, 64, 69, 90, 99, 101, 134, 141, 150, 151, 153, 171, 176, 192, 237, 345, 345, 370], "ζ = 1/2": [10, 10, 12, 26, 80, 80, 87, 89, 91, 134, 143, 151, 151, 156, 172, 172, 191, 238, 344, 344, 371]}, "(0, 0, ζ)": {"ζ = 0": [0, 0, 0, 36, 38, 38, 94, 123, 123, 130, 136, 136, 141, 163, 169, 190, 190, 235, 348, 348, 364], "ζ = 1/8*": [4, 4, 17, 35, 38, 38, 95, 123, 123, 129, 136, 136, 141, 162, 168, 190, 190, 235, 348, 348, 364], "ζ = 1/4*": [9, 9, 32, 32, 36, 36, 97, 123, 123, 126, 136, 136, 142, 161, 167, 190, 190, 234, 349, 349, 364], "ζ = 3/8*": [15, 15, 29, 34, 34, 43, 99, 123, 124, 124, 136, 136, 142, 161, 166, 190, 190, 233, 350, 350, 364], "ζ = 1/2": [18, 18, 28, 32, 32, 46, 100, 122, 124, 124, 136, 136, 143, 160, 165, 190, 190, 233, 351, 351, 364]}}, "density_of_states": {"bin_width_cm-1": 20, "percent_of_modes": [6, 15, 4, 3, 7, 5, 12, 13, 7, 8, 0, 5, 0, 0, 0, 0, 0, 10, 5], "percent_imaginary": 0.1}, "mean_frequency_cm-1": null, "zero_point_energy_meV_per_atom": null, "vibrational_entropy_J_per_K_mol_atoms": null, "isochoric_heat_capacity_J_per_K_mol_atoms": null}, "structure": {"cell": {"a": 5.896, "c": 5.432}, "sites": [["Ag", "2e", 0.5, 0, 0], ["V", "1a", 0, 0, 0], ["Se", "4n", 0.2124, 0.2124, 0.2728]], "relaxed_in": "r²SCAN+rVV10", "starting_structure": "a calculated one from the Alexandria database"}, "ground_state": {"method": "r²SCAN+rVV10", "program": "our DFT code", "energy_above_hull_meV_per_atom": 119, "magnetic_order": "none"}, "notes_on_the_results": {"notes": ["The force constants are from frozen waves at 6 distinct wavevectors, on a superlattice that is at least 10 Å across. The softest waves were calculated again with more k-points. One more wave was calculated, where the interpolation was imaginary.", "It isn't settled whether any mode is imaginary. The lowest calculated mode is 9i cm⁻¹ at q = (1/2, 1/4, 0). That mode's stiffness is within the calculation's noise of zero. It has 53% of its kinetic energy on Ag and 46% on Se. Ag moves furthest.", "The sums over the modes don't count as values, since they need every mode to be real, which is in doubt. With every imaginary mode, which is 0.1% of all, taken as a real one of the same size, the sums over the zone give a mean frequency of 146 cm⁻¹, a zero-point energy of 27.2 meV per atom, and at 298 K an entropy of 42.9 and a heat capacity of 23.5 J/(K·mol of atoms). The lowest gap in the spectrum runs from 193 to 233 cm⁻¹.", "The dispersion's lines are in the reciprocal axes of the conventional cell, and run from Γ up to the wave that doubles the primitive cell. A point with * is interpolated, which is least sure for the lowest branches, and can make a real mode imaginary. Here the interpolation may well make the lowest modes too soft."]}, "run_times": {"this_property": ["Our DFT code, r²SCAN+rVV10 single point, 2 runs (7 atoms): 55 s (432 k-points) and 80 s (576 k-points) on 4 vCPUs (Intel Xeon).", "Our DFT code, r²SCAN+rVV10 single point, 63 runs: from 19 s (7 atoms, 432 k-points) to 3.6 min (28 atoms, 144 k-points) on 16 vCPUs, summing to 1.8 h.", "phonopy, phonon spectrum and thermal properties from given force constants (7 atoms): 1 s on 4 vCPUs (AMD EPYC).", "phonopy, phonon density of states from given force constants (7 atoms): 1 s on 4 vCPUs (AMD EPYC).", "phonopy, phonon dispersion from given force constants (7 atoms): 2 s on 4 vCPUs (AMD EPYC).", "Together these used 29 vCPU-hours."]}}